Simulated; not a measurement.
{"series": "Capture at the (+1/0) level of interstitial Ru, in several hosts", "what_changes": "the host", "about": "These values are gathered from the members' own records, and the series may have further members that aren't given here. A pair of members is compared in the methods that have both. The methods disagree on it if two put it in opposite orders, each by more than any stated margin, and it's otherwise too close to tell if one is within that margin. Signs are counted likewise. A percentage is null where the mean size is within the margin. Agreement between methods doesn't show that they're right.", "quantities": [{"quantity": "the level above the valence band, in eV", "methods_and_checks": ["DFT, in supercells of 120 to 224 sites, with the screened hybrid HSE06, r²SCAN with 1/ε∞ of exact exchange (DD-r²SCAN), the middle-range hybrid HISS and plain r²SCAN. Each has its own band edges and its own curves, along the line between the two charges' minima. A small v is a vacancy. HSE06's levels passed their lab check, missing 55 measured ones, mostly in Si, Ge and GaN, by 0.13 eV on average (10% of the gap), while HISS's and r²SCAN's failed it. HSE06's differences within a host missed by 0.14 eV, nearly their own mean size, its only three in oxides were about 0.4 eV too shallow, and no gate oxide or silicon nitride was checked."], "members": [{"member": "Ru_i in silicon", "note": "It's outside the gap in r²SCAN.", "HSE06": 0.11, "DD-r²SCAN": 0.07, "r²SCAN": -0.05}, {"member": "Ru_i in zinc-blende GaAs", "HSE06": 0.59, "DD-r²SCAN": 0.51, "r²SCAN": 0.37}, {"member": "Ru_i in monoclinic HfO₂", "HSE06": 3.89, "DD-r²SCAN": 4.48, "HISS": 4.71, "r²SCAN": 3.07}, {"member": "Ru_i in α-Al₂O₃", "note": "Its own record has further notes.", "HSE06": 6.22, "DD-r²SCAN": 7.23, "HISS": 7.0, "r²SCAN": 5.34}]}, {"quantity": "the mean of the two charges' relaxation energies, in eV", "methods_and_checks": ["DFT, in supercells of 120 to 224 sites, with the screened hybrid HSE06, r²SCAN with 1/ε∞ of exact exchange (DD-r²SCAN), the middle-range hybrid HISS and plain r²SCAN. Each has its own band edges and its own curves, along the line between the two charges' minima. A small v is a vacancy. These missed their lab check: 20 in HSE06, mostly in GaN, were too large by 0.17 eV on average (53% of their mean), as an offset and not a factor, though changes within a host were good to 28%."], "members": [{"member": "Ru_i in silicon", "HSE06": 0.03, "DD-r²SCAN": 0.02, "HISS": 0.04, "r²SCAN": 0.02}, {"member": "Ru_i in zinc-blende GaAs"}, {"member": "Ru_i in monoclinic HfO₂", "HSE06": 0.92, "HISS": 0.96, "r²SCAN": 0.89}, {"member": "Ru_i in α-Al₂O₃", "note": "Its own record has further notes.", "HSE06": 1.63, "DD-r²SCAN": 1.7, "HISS": 1.7, "r²SCAN": 1.57}]}, {"quantity": "the classical barrier to capturing an electron, in eV, where the level is in the gap and the curves give one under 2.5", "methods_and_checks": ["DFT, in supercells of 120 to 224 sites, with the screened hybrid HSE06, r²SCAN with 1/ε∞ of exact exchange (DD-r²SCAN), the middle-range hybrid HISS and plain r²SCAN. Each has its own band edges and its own curves, along the line between the two charges' minima. A small v is a vacancy. These missed their lab check: half of 16 in HSE06 were 0.12 to 2.3 eV where the measured activation energy is under 0.09, so a high one doesn't show that the real capture is slow."], "members": [{"member": "Ru_i in silicon", "note": "HSE06's is over 2.5."}, {"member": "Ru_i in zinc-blende GaAs"}, {"member": "Ru_i in monoclinic HfO₂"}, {"member": "Ru_i in α-Al₂O₃", "note": "Its own record has further notes. HSE06's and r²SCAN's rest on an extended curve.", "HSE06": 0.01, "HISS": 0.07, "r²SCAN": 0.01}]}, {"quantity": "the classical barrier to capturing a hole, in eV, where the level is in the gap and the curves give one under 2.5", "methods_and_checks": ["DFT, in supercells of 120 to 224 sites, with the screened hybrid HSE06, r²SCAN with 1/ε∞ of exact exchange (DD-r²SCAN), the middle-range hybrid HISS and plain r²SCAN. Each has its own band edges and its own curves, along the line between the two charges' minima. A small v is a vacancy. These missed their lab check: half of 16 in HSE06 were 0.12 to 2.3 eV where the measured activation energy is under 0.09, so a high one doesn't show that the real capture is slow."], "members": [{"member": "Ru_i in silicon", "note": "HSE06's, DD-r²SCAN's and HISS's rest on an extended curve.", "HSE06": 0.06, "DD-r²SCAN": 0.02}, {"member": "Ru_i in zinc-blende GaAs", "note": "HSE06's, DD-r²SCAN's, HISS's and r²SCAN's rest on an extended curve.", "r²SCAN": 0.08}, {"member": "Ru_i in monoclinic HfO₂", "note": "HSE06's is over 2.5. r²SCAN's rests on an extended curve."}, {"member": "Ru_i in α-Al₂O₃", "note": "Its own record has further notes. HSE06's is over 2.5."}]}]}